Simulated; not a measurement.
{"formula": "SiP2O7", "space_group": "Pa-3", "property": "relaxed structure and ground state", "method": {"name": "r²SCAN+rVV10", "program": "dft", "in_general": "The crystal is relaxed with density functional theory in a plane-wave PAW code, using r²SCAN+rVV10, with spin. That is r²SCAN, a meta-GGA functional, with the nonlocal rVV10 term for dispersion forces. DFT starts from a learned potential's guess (PET-MAD or PET-OMat) where that lies near the starting structure, and from the starting structure too where the guess goes far. A few collinear magnetic orders are tried wherever a moment survives, and the relaxation keeps the starting symmetry unless such an order lowers it. All this is at 0 K, for perfectly ordered crystals, without zero-point energy, spin–orbit coupling or a Hubbard U.", "caveats": ["This is the small average cell, with straight P–O–P links. The real cubic crystal has a cell 27 times as large, in which most are bent."]}, "values": {"volume_Å3_per_atom": 11.14, "density_g_per_cm3": 3.01, "formation_energy_eV_per_atom": -2.513, "cohesive_energy_eV_per_atom": 5.7, "band_gap_eV": 6.64, "least_direct_gap_eV": 6.64, "magnetic_order": "none"}, "structure": {"cell": {"a": 7.637}, "sites": [["Si", "4a", 0, 0, 0], ["P", "8c", 0.3799, 0.3799, 0.3799], ["O", "4b", 0.5, 0.5, 0.5], ["O", "24d", 0.0613, 0.6931, 0.3946]], "relaxed_in": "r²SCAN+rVV10", "starting_structure": "a calculated one from the Materials Project", "before_relaxation": {"space_group": "Pa-3", "cell": {"a": 7.734}, "sites": [["Si", "4a", 0, 0, 0], ["P", "8c", 0.381, 0.381, 0.381], ["O", "4b", 0.5, 0.5, 0.5], ["O", "24d", 0.0609, 0.6952, 0.3988]]}}, "notes_on_the_results": {"notes": ["Relaxed SiP₂O₇: space group Pa-3, 40 atoms in the primitive cell, 11.14 Å³ per atom, 3.01 g/cm³", "Neighbours: Si has 6 O at 1.74 Å [SiO₆ octahedron]. P has 4 O (3 at 1.50 and 1 at 1.59 Å). O1 has 2 P at 1.59 Å (180° apart). O2 has 1 P at 1.50 Å and 1 Si at 1.74 Å (P–O–Si 157°).", "Formation energy: −2.513 eV per atom, from Si (space group Fd-3m), black P (space group Cmce; measured enthalpies start from red P or else from white P, which lies higher) and O₂ molecules.", "Magnetism: no moments survive from a start with parallel spins.", "Band gap (r²SCAN+rVV10): 6.64 eV, direct, at Γ."]}, "run_times": {"this_calculation": ["The learned potential PET-MAD, first guess at the structure, which DFT may not use (40 atoms): 16 s on 4 vCPUs (AMD EPYC).", "r²SCAN+rVV10 single point, 2 runs (40 atoms): 9 s (5×5×5 k-mesh) and 12 s (3×3×3 k-mesh, spin-polarised) on 16 vCPUs.", "r²SCAN+rVV10 relaxation (40 atoms, 3×3×3 k-mesh, 7 steps): 8 s on 16 vCPUs (AMD EPYC).", "r²SCAN+rVV10 single point with band energies (40 atoms, 3×3×3 k-mesh, bands at 15 k-points): 18 s on 16 vCPUs (Intel Xeon).", "r²SCAN+rVV10 single point with band energies (40 atoms, 3×3×3 k-mesh, bands at 2 k-points): 8 s on 4 vCPUs (AMD EPYC).", "Together these used 14 vCPU-minutes."]}}